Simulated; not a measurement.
{"formula": "BaTiGe3O9", "space_group": "P-6c2", "property": "Pockels effect", "method": {"name": "r²SCAN perturbation theory for χ⁽²⁾, the Raman tensors, the Born charges and the vibrations at Γ, in a clamped cell at 0 K and at low optical frequency", "program": "The DFT code, with our own scripts for combining those by Veithen, Gonze and Ghosez's formula", "known_error": "In our tests on ten bulk crystals with gaps over 1.5 eV in r²SCAN, a main entry was typically 16% from the measured one and 0.6 to 1.3 times it, but three or four times off against films of AlN and GaN, and other entries were rougher."}, "notes": ["r is in Voigt's notation, with x along a and z along c. Symmetry gives the entries that aren't listed, and all change sign in the inverted crystal.", "Each largest value is over all polarisations of the light and directions of the field. The field's sense, which isn't given, is the one that makes r positive, and its parts' signs follow that.", "A field E changes the refractive index n by −n³rE/2.", "The remaining notes are on the crystal's structure and ground state.", "In a wide-gap oxide of Ti, V, Nb, Ta, Mo or W, the gap in r²SCAN is typically 0 to 15% below the measured edge of absorption, by our tests."], "structure": {"cell": {"a": 6.825, "c": 10.201}, "sites": [["Ba", "2a", 0, 0, 0], ["Ti", "2c", "1/3", "2/3", 0], ["Ge", "6k", 0.4448, 0.0329, 0.25], ["O", "6k", 0.3929, 0.2634, 0.25], ["O", "12l", 0.1088, 0.4199, 0.1078]], "relaxed_in": "r²SCAN", "starting_structure": "a calculated one from the Materials Project"}, "values": {"largest_r_pm_per_V": 1.35, "largest_n3r_pm_per_V": 8.23, "largest_n3r_over_the_permittivity_along_the_field_pm_per_V": 0.73, "of_the_largest_r": {"light_polarised": "along a", "field": "at θ = 90° from z and φ = 90° from x", "electrons_part_pm_per_V": 0.06, "ions_part_pm_per_V": 1.3, "clamped_permittivity_along_the_field": 11.3, "vibrations_that_give_most": [{"frequency_cm-1": 94, "part_pm_per_V": 0.57, "kinetic_energy": "72% on Ba and 18% on Ge"}, {"frequency_cm-1": 111, "part_pm_per_V": 0.34, "kinetic_energy": "65% on Ge and 33% on O"}]}, "r_pm_per_V": {"r22": -1.35}, "electrons_parts_pm_per_V": {"r22": -0.06}, "ions_parts_pm_per_V": {"r22": -1.3}, "refractive_indices_for_light_polarised": {"across c": 1.825, "along c": 1.897}}, "measured": ["Measured on BaTiGe3O9 (hexagonal, benitoite-like superstructure): refractive index 1.838 (single crystal, at 589 nm, in the basal plane, 298 K, quenched).", "Measured on BaTiGe3O9 (hexagonal, benitoite-like superstructure): refractive index 1.886 (single crystal, at 589 nm, along c, 298 K, quenched)."], "ground_state": {"method": "r²SCAN", "program": "dft", "energy_above_hull_meV_per_atom": 19, "magnetic_order": "none"}, "notes_on_the_results": {"notes": ["The electrons' response keeps r²SCAN's own gap, which is about 3.7 eV on its k-mesh, though a mesh can miss the band edges. The cell is clamped, as above its acoustic resonances, so the part that a piezoelectric strain adds is left out.", "The product n³r is largest for about the same light and field as r.", "The ratio of n³r to the clamped permittivity along the field is largest for about the same light and field as r."]}, "run_times": {"this_property": ["r²SCAN DFPT Raman tensors and χ⁽²⁾ with their ground state (28 atoms, 18 k-points, further k-points of its own for the field's response): 98 s on 16 vCPUs (AMD EPYC).", "r²SCAN DFPT Γ-point phonons, permittivity and Born charges with their ground state (28 atoms, 48 k-points, further k-points of its own for the field's response): 98 s on 16 vCPUs (AMD EPYC).", "Together these used 52 vCPU-minutes."]}}